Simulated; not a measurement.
{"formula": "YbPtSb", "space_group": "F-43m", "property": "orbital make-up of the electronic states", "method": {"name": "r²SCAN, with Löwdin's projections of the states", "program": "our DFT code", "known_error": "In our tests on 61 crystals, our DFT code and VASP agreed within 0.05 eV on a centre and 1 point on a share nine times in ten, but another choice of orbitals often changes a share by 10 to 60% of itself, and typically moves a centre by 0.1 eV, or by 0.3 for an early metal's d and 0.7 for a metal's p."}, "notes": ["Our DFT code projects the states on free atoms' orbitals, made orthogonal by Löwdin's method, and our own script averages over energy, so counts and shares are approximate.", "A shell's centre is the mean energy of the middle 80% of its filled states, over all its element's atoms, and its marks are the means around their 10% and 90% points. Its count includes its share of the bonds, so a formally empty shell has one too.", "Energies are from the Fermi level, and states are counted down to −12 eV, or −17 for Yb 5d, Sb 5s and Sb 5p. A shell may have gaps between its marks, so its centre is a mean and needn't be a level. Weight in a distant band can pull a mark far out, and the centre too.", "Densities of states are of both spins, and are converged to about 5%, except beside narrow peaks and in dips. Those at the Fermi level are averaged over about 0.1 eV, so beside a steep edge they take in its tail.", "The rest of the states lies in shells that aren't named, such as most elements' outer s, or in no orbital, as between the atoms. Most metals' empty p shells aren't projected on, so their neighbours' counts and shares take in part of that weight.", "The d shell of Yb is wide enough to take in part of the neighbours' states, so its weight in the filled states and at the Fermi level can be too high.", "These states are calculated without spin–orbit coupling, which would split Pt 5d, Sb 5p and Yb 4f.", "The remaining notes are on the crystal's structure and ground state.", "r²SCAN binds trivalent Yb too weakly, by about 0.6 eV for each Yb atom beyond its usual error, and divalent YbCl₂ by 0.4, in our tests against measurement. It also puts Yb's filled 4f levels too high, which narrows the gap of a compound of divalent Yb or closes it.", "r²SCAN can give a metal moments that are too large, or that the real one lacks, and can choose the wrong order."], "caution": "The crystal's structure or ground state is in some doubt; see the notes after the results.", "values": {"filled_shells": {"Yb 5d": {"electrons_per_atom": 2.1, "centre_eV": null, "lower_mark_eV": null, "upper_mark_eV": -0.4}, "Yb 4f": {"electrons_per_atom": 13.5, "centre_eV": -1.04, "lower_mark_eV": -1.6, "upper_mark_eV": -0.5}, "Pt 5d": {"electrons_per_atom": 9.1, "centre_eV": -3.14, "lower_mark_eV": -4.3, "upper_mark_eV": -1.4}, "Sb 5s": {"electrons_per_atom": 1.4, "centre_eV": -9.52, "lower_mark_eV": -10.2, "upper_mark_eV": -4.7}, "Sb 5p": {"electrons_per_atom": 3.4, "centre_eV": -2.89, "lower_mark_eV": -5.2, "upper_mark_eV": -0.5}}, "states_at_the_fermi_level_per_eV_per_atom": 1.65, "mean_states_per_eV_per_atom_in_ranges_from_the_fermi_level": {"−1.5 to 0 eV": 3.41, "−0.3 to 0 eV": 1.08, "0 to 0.3 eV": 0.82, "0 to 1.5 eV": 0.22}, "shares_at_the_fermi_level_percent": {"Yb 4f": 80, "Sb 5p": 7, "Yb 5d": 7, "Pt 5d": 5, "the rest": 1}, "states_at_the_fermi_level_per_eV_per_atom_of_its_element": {"Yb 5d": 0.35, "Yb 4f": 3.94, "Pt 5d": 0.23, "Sb 5s": 0.014, "Sb 5p": 0.35}}, "structure": {"cell": {"a": 6.568}, "sites": [["Yb", "4a", 0, 0, 0], ["Pt", "4c", 0.25, 0.25, 0.25], ["Sb", "4b", 0.5, 0.5, 0.5]], "relaxed_in": "r²SCAN", "starting_structure": "a calculated one from the Materials Project"}, "ground_state": {"method": "r²SCAN", "program": "our DFT code", "energy_above_hull_meV_per_atom": 5, "magnetic_order": "antiferromagnetic", "kind_of_order_is_decided_in_this_method": false}, "notes_on_the_results": {"notes": ["Part of Yb 5d lies far down, among the s bands, which pull its lower mark down to −9.5 eV, and can pull its centre too, which comes out at −3.43 eV, so neither is given as a value.", "Within 1.5 eV of the Fermi level the density of states, per eV and atom and averaged over about 0.1 eV, is highest (11.55) at −1.15 eV. It stays above half of that from −1.28 to −1.02 eV. Unaveraged, it is under 0.002, as in a gap or a very light band, from about +1.17 to +1.37 eV.", "The remaining notes are on the crystal's structure and ground state.", "The crystal lies 5 meV per atom above another structure of this formula, one built by analogy with a form of CaPtSb, in space group Pnma.", "The magnetic order is undecided, since the states that were compared may fill their orbitals differently."]}, "run_times": {"this_property": ["Our DFT code, r²SCAN single point with density of states (6 atoms, 9×9×9 k-mesh, 17×17×17 k-mesh for the density of states, spin-polarised): 72 s on 16 vCPUs (AMD EPYC)."]}}